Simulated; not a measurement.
{"formula": "Ba2In2O5", "space_group": "C2/m", "property": "infrared spectrum", "method": {"name": "r²SCAN, from the harmonic vibrations at Γ and the Born charges", "program": "dft", "known_error": "In our tests of r²SCAN on 200 measured infrared and Raman lines of 41 crystals, half of the frequencies were within 1.6% and nine in ten within 7%, soft ones worst, but no intensity was compared with a measurement."}, "notes": ["By symmetry, the optical modes are 8Ag + 4Bg, seen in Raman spectra alone; and 4Au + 8Bu, seen in infrared spectra alone.", "Only a few kinds of bond are examined in naming a mode's motion, so it may also stretch others.", "The lines are at their harmonic, transverse frequencies. Stability away from Γ wasn't calculated. Intensities are areas, averaged over directions and for a mole of the formula as it's written. A relative one has the largest as 100, and is null where symmetry forbids the line. Brackets give the direction of the field that is absorbed. Only the main shares of the kinetic energy are given.", "The remaining notes are on the crystal's structure and ground state.", "The gap of an oxide of Zn, Cd, In or tetravalent Sn in r²SCAN is often half the real one."], "caution": "Some of these results are doubtful; see the notes after them.", "structure": {"cell": {"a": 11.829, "b": 4.347, "c": 6.357, "beta": 108.98}, "sites": [["Ba", "4i", 0.3905, 0, 0.6743], ["In", "4i", 0.1463, 0, 0.8779], ["O", "2a", 0, 0, 0], ["O", "4i", 0.1527, 0, 0.561], ["O", "4i", 0.3348, 0, 0.0669]], "relaxed_in": "r²SCAN", "starting_structure": "a calculated one from the Alexandria database"}, "values": {"infrared_active_lines": 12, "strongest_line_cm-1": 547, "its_intensity_km_per_mol": 909, "total_intensity_km_per_mol": 5896, "highest_polar_longitudinal_frequency_cm-1": 633, "lines": [{"frequency_cm-1": 84, "symmetry": "Bg", "relative_intensity": null, "raman_active": true, "kinetic_energy": "Ba 94%"}, {"frequency_cm-1": 88, "symmetry": "Bu (⊥ b)", "relative_intensity": 6, "raman_active": false, "kinetic_energy": "Ba 47%, In 42%"}, {"frequency_cm-1": 89, "symmetry": "Ag", "relative_intensity": null, "raman_active": true, "kinetic_energy": "Ba 74%, In 22%"}, {"frequency_cm-1": 101, "symmetry": "Au (∥ b)", "relative_intensity": 5, "raman_active": false, "kinetic_energy": "Ba 48%, In 42%"}, {"frequency_cm-1": 113, "symmetry": "Ag", "relative_intensity": null, "raman_active": true, "kinetic_energy": "Ba 90%"}, {"frequency_cm-1": 134, "symmetry": "Bu (⊥ b)", "relative_intensity": 22, "raman_active": false, "kinetic_energy": "Ba 53%, In 32%, O 15%"}, {"frequency_cm-1": 148, "symmetry": "Bg", "relative_intensity": null, "raman_active": true, "kinetic_energy": "In 95%"}, {"frequency_cm-1": 161, "symmetry": "Bu (⊥ b)", "relative_intensity": 80, "raman_active": false, "kinetic_energy": "O 93%"}, {"frequency_cm-1": 166, "symmetry": "Ag", "relative_intensity": null, "raman_active": true, "kinetic_energy": "In 59%, Ba 28%"}, {"frequency_cm-1": 192, "symmetry": "Ag", "relative_intensity": null, "raman_active": true, "kinetic_energy": "In 59%, O 39%"}, {"frequency_cm-1": 204, "symmetry": "Au (∥ b)", "relative_intensity": 87, "raman_active": false, "kinetic_energy": "O 88%"}, {"frequency_cm-1": 204, "symmetry": "Bu (⊥ b)", "relative_intensity": 2, "raman_active": false, "kinetic_energy": "O 97%"}, {"frequency_cm-1": 243, "symmetry": "Ag", "relative_intensity": null, "raman_active": true, "kinetic_energy": "O 63%, In 32%"}, {"frequency_cm-1": 264, "symmetry": "Ag", "relative_intensity": null, "raman_active": true, "kinetic_energy": "O 91%"}, {"frequency_cm-1": 278, "symmetry": "Bg", "relative_intensity": null, "raman_active": true, "kinetic_energy": "O 95%"}, {"frequency_cm-1": 282, "symmetry": "Au (∥ b)", "relative_intensity": 71, "raman_active": false, "kinetic_energy": "O 95%"}, {"frequency_cm-1": 290, "symmetry": "Bu (⊥ b)", "relative_intensity": 83, "raman_active": false, "kinetic_energy": "O 79%, In 20%"}, {"frequency_cm-1": 375, "symmetry": "Bu (⊥ b)", "relative_intensity": 99, "raman_active": false, "kinetic_energy": "O 85%", "motion": "stretches In–O"}, {"frequency_cm-1": 425, "symmetry": "Au (∥ b)", "relative_intensity": 79, "raman_active": false, "kinetic_energy": "O 94%", "motion": "stretches In–O"}, {"frequency_cm-1": 430, "symmetry": "Ag", "relative_intensity": null, "raman_active": true, "kinetic_energy": "O 98%", "motion": "stretches In–O"}, {"frequency_cm-1": 520, "symmetry": "Bg", "relative_intensity": null, "raman_active": true, "kinetic_energy": "O 98%", "motion": "stretches In–O"}, {"frequency_cm-1": 547, "symmetry": "Bu (⊥ b)", "relative_intensity": 100, "raman_active": false, "kinetic_energy": "O 92%", "motion": "stretches In–O"}, {"frequency_cm-1": 558, "symmetry": "Ag", "relative_intensity": null, "raman_active": true, "kinetic_energy": "O 93%", "motion": "stretches In–O"}, {"frequency_cm-1": 586, "symmetry": "Bu (⊥ b)", "relative_intensity": 16, "raman_active": false, "kinetic_energy": "O 100%", "motion": "stretches In–O"}]}, "ground_state": {"method": "r²SCAN", "program": "dft", "energy_above_hull_meV_per_atom": 65, "magnetic_order": "none"}, "notes_on_the_results": {"notes": ["The second strongest line, at 375 cm⁻¹, is 99% as strong as the strongest, so a small error could make them change places.", "The Born charges, as means over directions and each element's atoms, are 2.68 for Ba, 3.12 for In and −2.32 for O. A line's dipole needn't follow from the mean Born charges, since their principal values run from −3.28 to −1.78 for O.", "The remaining notes are on the crystal's structure and ground state.", "Another structure of this formula, one from the Materials Project in space group Ima2, lies 63 meV per atom below the crystal."]}, "run_times": {"this_property": ["r²SCAN DFPT Γ-point phonons, permittivity and Born charges with their ground state (9 atoms, 100 k-points, further k-points of its own for the field's response): 41 s on 16 vCPUs (Intel Xeon)."]}}